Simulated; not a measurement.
{"formula": "Ba4CuGa4", "space_group": "P4_2/nmc", "property": "electric field gradients and quadrupole couplings", "method": {"name": "r²SCAN", "program": "dft", "known_error": "In our tests on 74 crystals, none a known magnet or with a U, 83 quadrupole couplings lay typically 10% from the measured ones, but small ones can be far off, and in four salts with nearly degenerate d orbitals Fe's Mössbauer splittings were mostly 1.6 to 3 times too large."}, "notes": ["The gradients are for atoms at rest. Vzz is the tensor's principal value of largest size. A coupling is the size of eQVzz/h, for the isotope's tabulated quadrupole moment Q (Stone, IAEA, INDC(NDS)-0833, 2021).", "The gradients are those of the magnetic state, whose order, uneven filling of the orbitals or slight distortion can give a site a gradient or an asymmetry that the structure's symmetry forbids. Where it makes a site's atoms differ, the largest is given. An NQR line leaves out the hyperfine field of that order, which would split it."], "caution": "Some of these results are doubtful; see the notes after them.", "structure": {"origin_choice": 2, "cell": {"a": 9.515, "c": 6.37}, "sites": [["Ba", "8g", 0.25, 0.0465, 0.0859], ["Cu", "2a", 0.75, 0.25, 0.75], ["Ga", "8g", 0.25, 0.6019, 0.6051]], "relaxed_in": "r²SCAN", "starting_structure": "a calculated one from the Alexandria database"}, "values": {"sites": {"Ba": {"Vzz_1e21_V_per_m2": 3.61, "asymmetry": 0.89, "isotope": "137Ba", "quadrupole_coupling_size_MHz": 20.6, "highest_NQR_line_MHz": 11.6}, "Cu": {"Vzz_1e21_V_per_m2": -7.56, "asymmetry": 0.0, "Vzz_axis": "along c", "isotope": "63Cu", "quadrupole_coupling_size_MHz": 40.2, "highest_NQR_line_MHz": 20.1}, "Ga": {"Vzz_1e21_V_per_m2": -3.1, "asymmetry": 0.22, "isotope": "69Ga", "quadrupole_coupling_size_MHz": 12.8, "highest_NQR_line_MHz": 6.45}}}, "ground_state": {"method": "r²SCAN", "program": "dft", "energy_above_hull_meV_per_atom": 59, "magnetic_order": "ferromagnetic", "kind_of_order_is_decided_in_this_method": false}, "notes_on_the_results": {"notes": ["By Löwdin's projections, Cu's d orbitals hold 9.71 electrons, and dxy + dx²−y² − (dxz + dyz)/2 − dz² is +0.02, with z along the axis of Vzz. These counts move charge from anions to cations, so they compare only between sites with like neighbours, and to about 0.03 electron. A positive imbalance makes Vzz more positive, but uneven p orbitals, which aren't counted, often outweigh it.", "At Ba and Ga, a coarser mesh of k-points may change the gradient by up to a quarter, or by 0.04 × 10²¹ V/m² where it is small.", "Where the asymmetry is near 1, Vzz's sign and axis say little.", "The remaining notes are on the crystal's structure and ground state.", "The magnetic order is undecided, since a rougher run with opposed spins, which are slight within the atomic spheres, ended near or below parallel spins and wasn't followed up. DFT often gives a metal weak moments that the real one lacks, so this one's may not be real."]}, "run_times": {"this_property": ["r²SCAN single point with electric field gradients, 2 runs (18 atoms, spin-polarised): 2.1 min (160 k-points) and 3.1 min (320 k-points) on 16 vCPUs (Intel Xeon).", "r²SCAN single point (18 atoms, 160 k-points, spin-polarised): 1.7 min on 16 vCPUs (Intel Xeon).", "Together these used 1.8 vCPU-hours."]}}